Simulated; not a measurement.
{"formula": "C12H6F2N2O4Zn", "space_group": "Fdd2", "property": "refractive index and optical absorption", "method": {"name": "r²SCAN+rVV10 by independent particles, moved to HSE06's gap, without excitons, local fields, phonons or spin–orbit coupling", "program": "dft", "known_error": "In our tests on 54 crystals with direct gaps over 1.2 eV, it missed the refractive index measured below the gap by 3% on average, while Abbe numbers were about a quarter too high, and absorption near the edge was often only half the measured."}, "notes": ["Local fields would lower the index and the absorption most for light polarised perpendicular to its layers. In our tests on four layered semiconductors, that index less the one within the layers was 0.2 to 0.6 too high, so a large birefringence may be half the real one, and a small one many times too small or of the wrong sign.", "The remaining notes are on the crystal's structure and ground state.", "The gap in r²SCAN+rVV10 is typically 20 to 30% too narrow, by our tests."], "values": {"refractive_index_at_long_wavelengths": 1.71, "electronic_permittivity": 2.94, "refractive_index_at_589_nm": 1.75, "refractive_index_at_589_nm_by_polarisation": {"along a": 1.76, "along b": 1.85, "along c": 1.63}, "birefringence_at_long_wavelengths": 0.199, "birefringence_at_589_nm": 0.214, "abbe_number": 29, "onset_of_direct_absorption_at_1_per_μm_eV": 4.76, "onset_above_band_gap_eV": 0.15, "onset_of_direct_absorption_at_10_per_μm_eV": 5.5, "direct_absorption_at_589_nm_per_μm": 0, "efficiency_of_an_ideal_solar_cell_0.5_μm_thick_by_direct_absorption_percent": 0.0}, "structure": {"cell": {"a": 12.309, "b": 19.876, "c": 9.353}, "sites": [["Zn", "8a", 0, 0, 0.0008], ["C", "16b", 0, 0.1771, 0.5308], ["C", "16b", 0.0215, 0.1091, 0.5507], ["C", "16b", 0.0688, 0.2152, 0.4452], ["C", "16b", 0.0711, 0.3736, 0.6486], ["C", "16b", 0.0945, 0.2899, 0.1017], ["C", "16b", 0.1108, 0.0834, 0.4799], ["O", "16b", 0.1072, 0.0728, 0.9497], ["O", "16b", 0.1223, 0.2319, 0.0653], ["N", "16b", 0.0931, 0.4393, 0.6329], ["H", "16b", -0.0009, 0.3535, 0.5967], ["H", "16b", 0.0297, 0.4219, 0.1188], ["H", "16b", 0.0522, 0.268, 0.4263], ["F", "16b", 0.1162, 0.2676, 0.7408]], "relaxed_in": "r²SCAN+rVV10", "starting_structure": "a measured one from the Crystallography Open Database"}, "ground_state": {"method": "r²SCAN+rVV10", "program": "dft", "energy_above_hull_meV_per_atom": 281, "magnetic_order": "none"}, "notes_on_the_results": {"notes": ["Every transition is moved up by 1.37 eV, which makes the least direct gap 4.61 eV, as in HSE06. That is also its band gap.", "The transition across r²SCAN+rVV10's least direct gap, at Γ, is forbidden or nearly so: its Kane energy 2|p|²/m is under 0.01 eV. The first transition at that point whose mean Kane energy is 1 eV or more lies 1.00 eV higher.", "Some polarisation reaches 1 per μm at 4.72 eV, and at 4.87 eV all of them do, a spread of 0.15 eV. By axis, it is first reached at 4.72 eV along a, 4.75 eV along b and 4.87 eV along c.", "Up to 12 eV, the mean ε₂, smoothed, has 5 peaks, of which the lowest in energy and the most prominent are 0.23 at 4.9 eV, 5.9 at 5.7 eV, 5.3 at 6.5 eV and 2.4 at 8.8 eV.", "The onsets share the error of HSE06's gap. In our tests on crystals other than halides to which it gave 4 to 6 eV, HSE06 missed 14 measured band gaps by 0.4 eV on average, nearly always too narrow, and 28 edges of absorption by as much, either way."]}, "run_times": {"this_property": ["HSE06 single point with band energies (54 atoms, 12 k-points, bands at 4 k-points): 92 s on 16 vCPUs (AMD EPYC).", "r²SCAN+rVV10 single point with independent-particle optics, 2 runs (54 atoms, 32 k-points): 45 s (1 k-point for the optics, 77 empty bands) and 4.9 min (135 empty bands) on 16 vCPUs (AMD EPYC).", "Together these used 1.9 vCPU-hours."]}}